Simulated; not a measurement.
{"formula": "Mg2HfZn9", "space_group": "R-3m", "property": "relaxed structure and formation energy", "method": {"name": "r²SCAN", "program": "dft", "known_error": "On alloys and other crystals with few anions or none in our tests, it missed measured formation enthalpies by 0.05 eV per atom and volumes by 1.5% on average. Its competing phases and elements may have used any of our builds. Put on one zero, their energies agreed within 0.13 meV per atom in nine of ten, but about one magnetic run in fifty ended in another state."}, "notes": ["A learned potential took the relaxation's first steps, and DFT finished it. No distortion of lower symmetry was looked for, except any that an order of spins or orbitals brings, so the crystal may be unstable against one.", "The values with spin–orbit coupling rest on a further run, with no atom moved. All the others leave it out.", "The hull is built from a list of measured and predicted phases of these elements, in the same method. Most of those were relaxed by a learned potential and then loosely by DFT, which in a few left the potential's cell as it was.", "In our tests the cohesive energies of 22 transition metals missed by 0.4 eV per atom on average, and a compound carries its elements' errors in proportion.", "The states at the Fermi level are averaged over about 0.1 eV.", "A label such as Zn1 counts that element's sites, in the structure's order.", "The formation energy is relative to hcp Mg, hcp Hf and hcp Zn.", "Our list of phases has no other structure of this formula, so none was compared."], "values": {"formation_energy_eV_per_atom": -0.123, "energy_above_hull_meV_per_atom": 55, "cohesive_energy_eV_per_atom": 2.04, "band_gap_eV": 0.0, "states_at_fermi_level_per_eV_per_atom": 0.35, "unenhanced_sommerfeld_coefficient_mJ_per_K2_per_mol_of_atoms": 0.81, "density_g_per_cm3": 7.25, "volume_Å3_per_atom": 15.56, "magnetic_order": "none", "formation_energy_with_spin_orbit_eV_per_atom": -0.122, "band_gap_with_spin_orbit_eV": 0.0, "states_at_fermi_level_with_spin_orbit_per_eV_per_atom": 0.35, "dimensions_of_bonding": 3, "is_polar": false, "nearest_neighbours_Å": {"Zn–Zn": 2.52, "Mg–Zn": 2.92, "Hf–Zn": 2.96}, "neighbours": {"Mg": "12 Zn (6 at 2.92, 3 at 3.03 and 3 at 3.07 Å), 3 Mg at 3.24 Å and 1 Hf at 3.45 Å", "Hf": "18 Zn (6 at 2.96 and 12 at 3.29 Å) and 2 Mg at 3.45 Å", "Zn1": "6 Zn at 2.54 Å and 6 Mg at 3.03 Å [icosahedron]", "Zn2": "9 Zn (3 at 2.52, 3 at 2.55 and 3 at 2.96 Å) and 3 Hf at 2.96 Å", "Zn3": "7 Zn at 2.52 to 2.59 Å, 3 Mg (2 at 2.92 and 1 at 3.07 Å) and 2 Hf at 3.29 Å [icosahedron]"}, "lowest_mixture_of_other_formulas": [{"formula": "MgZn2", "space_group": "P6_3/mmc", "share_of_atoms": 0.5, "formation_energy_eV_per_atom": -0.165, "structure_is_from": "the Materials Project"}, {"formula": "Hf6Zn23", "space_group": "Fm-3m", "share_of_atoms": 0.284, "formation_energy_eV_per_atom": -0.219, "structure_is_from": "Alexandria"}, {"formula": "Hf5Zn39", "space_group": "C2/m", "share_of_atoms": 0.216, "formation_energy_eV_per_atom": -0.155, "structure_is_by_analogy": true}], "energy_above_that_mixture_meV_per_atom": 55}, "structure": {"cell": {"a": 5.124, "c": 24.639}, "sites": [["Mg", "6c", 0, 0, 0.14], ["Hf", "3a", 0, 0, 0], ["Zn", "3b", 0, 0, 0.5], ["Zn", "6c", 0, 0, 0.3332], ["Zn", "18h", 0.1648, 0.8352, 0.2498]], "relaxed_in": "r²SCAN", "before_relaxation": {"source": "a calculated one from the Alexandria database", "space_group": "R-3m", "cell": {"a": 5.196, "c": 24.97}, "sites": [["Mg", "6c", 0, 0, 0.1393], ["Hf", "3a", 0, 0, 0], ["Zn", "3b", 0, 0, 0.5], ["Zn", "6c", 0, 0, 0.3333], ["Zn", "18h", 0.1645, 0.8355, 0.2494]]}}, "notes_on_the_results": {"notes": ["No lower state came from starting with parallel or opposed spins."]}, "run_times": {"relaxation_and_ground_state": ["The learned potential PET-MAD, first guess at the structure, which DFT may not use (12 atoms): 15 s on 4 vCPUs (AMD EPYC).", "r²SCAN single point, 7 runs (12 atoms): from 7 s (196 k-points, light settings) to 18 s (196 k-points, spin-polarised, light settings) on 4 vCPUs (AMD EPYC), summing to 89 s.", "r²SCAN single point, 3 runs (24 atoms, spin-polarised, light settings): from 12 s (98 k-points) to 26 s (128 k-points) on 16 vCPUs (AMD EPYC), summing to 57 s.", "r²SCAN relaxation (12 atoms, 242 k-points, 5 steps): 10 s on 16 vCPUs (AMD EPYC).", "r²SCAN single point with band energies (12 atoms, 256 k-points, bands at 150 k-points): 13 s on 16 vCPUs (AMD EPYC).", "r²SCAN single point with density of states (12 atoms, 108 k-points, 864-point k-mesh for the density of states): 8 s on 16 vCPUs (AMD EPYC).", "r²SCAN+SOC single point with density of states (12 atoms, 108 k-points, 864-point k-mesh for the density of states): 24 s on 16 vCPUs (AMD EPYC).", "Together these used 37 vCPU-minutes."]}}